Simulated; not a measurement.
{"formula": "C4H5FO2", "space_group": "P2_1/c", "property": "Bader charges", "method": {"name": "r²SCAN+rVV10, with Bader's analysis of the density", "program": "our DFT code", "known_error": "In our tests on over 100 crystals, our DFT code's and VASP's mean charges of an element differed by 0.01 e in the median, and by about 0.3 e at most, in perchlorates, where our DFT code's match a calculation with all the electrons."}, "notes": ["Sites are numbered by element in the order of the structure's list, and are given only where an element's atoms differ by 0.05 e or more.", "A Bader charge is not an oxidation state: in a salt it's usually smaller, and in an alloy it also counts how the atoms share the space.", "Our own script averages the atoms' charges, and gives any maximum of the density on a bond between two like atoms of a non-metal or metalloid to those atoms.", "The remaining notes are on the crystal's structure and ground state.", "In a crystal of molecules, the gap in r²SCAN+rVV10 was typically 35 to 45% narrower than by G₀W₀ in our tests."], "structure": {"cell": {"a": 5.018, "b": 9.771, "c": 9.727, "beta": 112.7}, "sites": [["C", "4e", 0.02, 0.0147, 0.2453], ["C", "4e", 0.2365, 0.1069, 0.2444], ["C", "4e", 0.3526, 0.736, 0.6175], ["C", "4e", 0.4124, 0.169, 0.374], ["H", "4e", 0.1539, 0.7331, 0.0262], ["H", "4e", 0.2304, 0.0844, 0.4909], ["H", "4e", 0.2658, 0.1271, 0.1421], ["H", "4e", 0.3217, 0.7334, 0.7222], ["H", "4e", 0.406, 0.6332, 0.5925], ["O", "4e", 0.0414, 0.0216, 0.6514], ["O", "4e", 0.3878, 0.1496, 0.5033], ["F", "4e", 0.1375, 0.0392, 0.8921]], "relaxed_in": "r²SCAN+rVV10", "starting_structure": "a measured one from the Crystallography Open Database"}, "values": {"mean_charges_e": {"C": 0.54, "H": 0.19, "O": -1.22, "F": -0.68}, "charges_of_unlike_sites_e": {"C1": 1.49, "C2": 0.06, "C3": -0.01, "C4": 0.62, "H1": 0.07, "H2": 0.65, "H3": 0.11, "H4": 0.06, "H5": 0.08}, "mean_basin_volumes_Å3": {"C": 8.9, "H": 5.2, "O": 16.4, "F": 15.1}}, "ground_state": {"method": "r²SCAN+rVV10", "program": "our DFT code", "energy_above_hull_meV_per_atom": 218, "magnetic_order": "none"}, "notes_on_the_results": {"notes": ["The remaining notes are on the crystal's structure and ground state.", "Its volume ends 8% smaller than in the measured structure from which it began. The calculation leaves out thermal and zero-point expansion."]}, "run_times": {"this_property": ["Our DFT code, r²SCAN+rVV10 single point with Bader charges (48 atoms, 96 k-points): 33 s on 16 vCPUs (AMD EPYC)."]}}